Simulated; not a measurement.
{"formula": "SrAcCoO4", "space_group": "Ama2", "property": "Bader charges", "method": {"name": "r²SCAN+U (U = 2.3 eV on Co), with Bader's analysis of the density", "program": "our DFT code", "known_error": "In our tests on over 100 crystals, our DFT code's and VASP's mean charges of an element differed by 0.01 e in the median, and by about 0.3 e at most, in perchlorates, where our DFT code's match a calculation with all the electrons."}, "notes": ["Sites are numbered by element in the order of the structure's list, and are given only where an element's atoms differ by 0.05 e or more.", "A Bader charge is not an oxidation state: in a salt it's usually smaller, and in an alloy it also counts how the atoms share the space.", "Our own script averages the atoms' charges, and gives any maximum of the density on a bond between two like atoms of a non-metal or metalloid to those atoms.", "Electrons between the atoms, as in an electride, count as an atom's unless the density has a maximum there.", "The values leave out spin–orbit coupling.", "The remaining notes are on the crystal's structure and ground state.", "r²SCAN+U can choose the wrong magnetic order, or give one to a crystal that really has none.", "With a U, an order of the d orbitals can distort a crystal far more than it really does."], "caution": "The crystal's structure or ground state is in some doubt; see the notes after the results.", "values": {"mean_charges_e": {"Sr": 1.59, "Co": 1.51, "Ac": 2.24, "O": -1.33}, "charges_of_unlike_sites_e": {"O1": -1.4, "O2": -1.37, "O3": -1.28}, "mean_basin_volumes_Å3": {"Sr": 16.0, "Co": 7.5, "Ac": 20.6, "O": 13.0}}, "structure": {"cell": {"a": 5.473, "b": 12.827, "c": 5.477}, "sites": [["Sr", "4b", 0.25, 0.1086, 0], ["Co", "4b", 0.25, 0.251, 0.4995], ["Ac", "4b", 0.25, 0.3882, 0.9959], ["O", "4b", 0.25, 0.084, 0.4959], ["O", "4b", 0.25, 0.4122, 0.5017], ["O", "8c", 0.0005, 0.2511, 0.2493]], "relaxed_in": "r²SCAN+U (U = 2.3 eV on Co)", "starting_structure": "a guess, made by putting other elements into another crystal's structure, and relaxing or resizing it with learned potentials"}, "ground_state": {"method": "r²SCAN+U", "program": "our DFT code", "energy_above_hull_meV_per_atom": 5, "magnetic_order": "ferromagnetic"}, "notes_on_the_results": {"notes": ["The remaining notes are on the crystal's structure and ground state.", "The crystal's structure is within 0.1 Å of space group Cmcm.", "The crystal's relaxation began in space group Cmcm with 14 atoms in the primitive cell, and didn't keep that symmetry.", "The crystal lies 5 meV per atom above another structure of this formula, one built by analogy with a form of SrLaCoO₄, in space group Fmm2.", "The crystal comes out as a metal with its U, which suits insulators: a U favours moments, and an order of charges or orbitals that would open a gap can be missed."]}, "run_times": {"this_property": ["Our DFT code, r²SCAN+U single point with Bader charges (14 atoms, 504 k-points, spin-polarised): 3.4 min on 16 vCPUs (Intel Xeon)."]}}